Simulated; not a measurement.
{"formula": "C6H4Ag2N8", "space_group": "Pna2_1", "property": "Bader charges", "method": {"name": "r²SCAN+rVV10, with Bader's analysis of the density", "program": "our DFT code", "known_error": "In our tests on over 100 crystals, our DFT code's and VASP's mean charges of an element differed by 0.01 e in the median, and by about 0.3 e at most, in perchlorates, where our DFT code's match a calculation with all the electrons."}, "notes": ["Sites are numbered by element in the order of the structure's list, and are given only where an element's atoms differ by 0.05 e or more.", "A Bader charge is not an oxidation state: in a salt it's usually smaller, and in an alloy it also counts how the atoms share the space.", "Our own script averages the atoms' charges, and gives any maximum of the density on a bond between two like atoms of a non-metal or metalloid to those atoms.", "The remaining notes are on the crystal's structure and ground state.", "r²SCAN makes azides too stable beside N₂. So an azide can seem stable though the real one would release energy by giving off N₂.", "The gap in r²SCAN+rVV10 is typically 20 to 30% too narrow, by our tests."], "caution": "The crystal's structure or ground state is in some doubt; see the notes after the results.", "values": {"mean_charges_e": {"Ag": 0.65, "C": 0.35, "N": -0.47, "H": 0.1}, "charges_of_unlike_sites_e": {"C1": -0.01, "C2": 1.02, "C3": 0.54, "C4": 0.55, "C5": -0.01, "C6": 0.0, "N1": -0.22, "N2": -0.16, "N3": -0.67, "N4": -0.25, "N5": -0.17, "N6": -0.3, "N7": -0.73, "N8": -1.29}, "mean_basin_volumes_Å3": {"Ag": 20.6, "C": 9.2, "N": 12.5, "H": 5.8}}, "structure": {"cell": {"a": 12.65, "b": 3.493, "c": 19.871}, "sites": [["Ag", "4a", 0.1447, 0.1579, 0], ["Ag", "4a", 0.15, 0.7929, 0.3896], ["C", "4a", 0.1386, 0.6438, 0.6753], ["C", "4a", 0.1427, 0.3927, 0.7907], ["C", "4a", 0.1543, 0.9729, 0.1542], ["C", "4a", 0.1883, 0.7113, 0.6145], ["C", "4a", 0.1969, 0.9052, 0.2173], ["C", "4a", 0.1964, 0.4846, 0.7281], ["N", "4a", 0.0079, 0.6694, 0.0359], ["N", "4a", 0.0194, 0.2742, 0.8595], ["N", "4a", 0.0374, 0.3787, 0.7966], ["N", "4a", 0.0693, 0.305, 0.5036], ["N", "4a", 0.1101, 0.2265, 0.8917], ["N", "4a", 0.1491, 0.2803, 0.4725], ["N", "4a", 0.1889, 0.2986, 0.8491], ["N", "4a", 0.2103, 0.1219, 0.1032], ["H", "4a", 0.0558, 0.7122, 0.6817], ["H", "4a", 0.0734, 0.8957, 0.1426], ["H", "4a", 0.1461, 0.8384, 0.573], ["H", "4a", 0.1472, 0.7795, 0.2559]], "relaxed_in": "r²SCAN+rVV10", "starting_structure": "a measured one from the Crystallography Open Database"}, "ground_state": {"method": "r²SCAN+rVV10", "program": "our DFT code", "energy_above_hull_meV_per_atom": 359, "magnetic_order": "none"}, "notes_on_the_results": {"notes": ["The remaining notes are on the crystal's structure and ground state.", "Its volume ends 5% smaller than in the measured structure from which it began."]}, "run_times": {"this_property": ["Our DFT code, r²SCAN+rVV10 single point with Bader charges (80 atoms, 54 k-points): 2.3 min on 16 vCPUs (Intel Xeon)."]}}